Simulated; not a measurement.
{"formula": "Mn3O2(BO3)", "space_group": "Pbam", "property": "electronic permittivity and Born charges", "method": {"name": "HSE06 perturbation theory, with the ions held, on the structure from r²SCAN+U (U = 1.7 eV on Mn), in its magnetic order and averaged over that order's domains", "program": "dft", "known_error": "In our tests of HSE06 on 15 magnetic insulators, beside four in which it gave no value or didn't finish, the electronic permittivity was typically 6% from the measured one, and no crystal's mean error was much over 10%, except in two compounds of Eu, whose values were 20 and 51% too high."}, "notes": ["The indices and the reflectance, at normal incidence, hold well below the gap and above the vibrations, and the polarisability is by Clausius and Mossotti's relation. A single permittivity is a mean over directions, and the single index and the reflectance follow from the mean electronic permittivity. The principal indices are listed lowest first, and the birefringence is their spread.", "Tensors have x along a and y in the plane of a and b, and a Born tensor is that of the atom at its site's listed position, with a row for each direction of the field. An element's sites are numbered in the structure's order.", "The structure's stability wasn't tested in HSE06.", "The remaining notes are on the crystal's structure and ground state.", "In our tests on oxides of divalent Mn or Ni, the gap in r²SCAN with a U was mostly too narrow, by up to 1.8 eV.", "r²SCAN+U can choose the wrong magnetic order, or give one to a crystal that really has none."], "caution": "Some of these results are doubtful; see the notes after them.", "structure": {"cell": {"a": 9.496, "b": 12.916, "c": 3.029}, "sites": [["Mn", "2a", 0, 0, 0], ["Mn", "2d", 0, 0.5, 0.5], ["Mn", "4g", 0.2446, 0.386, 0], ["Mn", "4h", 0.0037, 0.2263, 0.5], ["B", "4g", 0.2261, 0.6386, 0], ["O", "4g", 0.1275, 0.1392, 0], ["O", "4g", 0.153, 0.7314, 0], ["O", "4g", 0.1536, 0.5465, 0], ["O", "4h", 0.1192, 0.359, 0.5], ["O", "4h", 0.121, 0.9199, 0.5]], "relaxed_in": "r²SCAN+U (U = 1.7 eV on Mn)", "starting_structure": "a measured one from the Crystallography Open Database"}, "values": {"electronic_permittivity": 4.88, "refractive_index": 2.21, "principal_refractive_indices": [2.008, 2.188, 2.412], "birefringence": 0.404, "reflectance_below_the_gap": 0.142, "electronic_polarisability_Å3_per_formula_unit": 12.5, "electronic_permittivity_tensor": [[4.79, 0, 0], [0, 4.03, 0], [0, 0, 5.82]], "born_charges_e": [{"site": "Mn1", "mean": 2.43, "tensor": [[2.42, 0.46, 0], [-0.04, 2.59, 0], [0, 0, 2.27]]}, {"site": "Mn2", "mean": 2.41, "tensor": [[2.97, -0.8, 0], [0.17, 1.95, 0], [0, 0, 2.3]]}, {"site": "Mn3", "mean": 3.24, "tensor": [[2.39, -0.49, 0], [-0.34, 2.44, 0], [0, 0, 4.89]]}, {"site": "Mn4", "mean": 2.46, "tensor": [[2.67, 0.28, 0], [0.09, 2.4, 0], [0, 0, 2.32]]}, {"site": "B", "mean": 2.25, "tensor": [[2.99, -0.42, 0], [0.16, 3.07, 0], [0, 0, 0.69]]}, {"site": "O1", "mean": -2.05, "tensor": [[-2.87, -0.22, 0], [0.15, -1.84, 0], [0, 0, -1.43]]}, {"site": "O2", "mean": -2.06, "tensor": [[-2.11, 0.72, 0], [0.32, -2.61, 0], [0, 0, -1.46]]}, {"site": "O3", "mean": -1.99, "tensor": [[-1.95, -0.02, 0], [-0.61, -2.58, 0], [0, 0, -1.43]]}, {"site": "O4", "mean": -2.13, "tensor": [[-2.0, 0.14, 0], [-0.19, -1.59, 0], [0, 0, -2.79]]}, {"site": "O5", "mean": -2.15, "tensor": [[-1.82, -0.17, 0], [0.09, -1.56, 0], [0, 0, -3.07]]}]}, "ground_state": {"method": "r²SCAN+U", "program": "dft", "energy_above_hull_meV_per_atom": 0, "magnetic_order": "antiferromagnetic"}, "notes_on_the_results": {"notes": ["Where the gap without exact exchange is narrow or closed, as it is here, HSE06's electronic permittivity can be far off.", "The remaining notes are on the crystal's structure and ground state.", "Its volume ends 6% larger than in the measured structure from which it began, which is beyond the usual error.", "In its magnetic order, a distortion shifts atoms by up to 0.06 Å, which is averaged out in the structure that is given."]}, "run_times": {"this_property": ["HSE06 single point (72 atoms, 12 k-points, spin-polarised): 1.7 h on 16 vCPUs (AMD EPYC).", "HSE06 DFPT permittivity and Born charges with their ground state (72 atoms, 12 k-points, further k-points of its own for the field's response, spin-polarised): 73 min on 32 vCPUs (AMD EPYC).", "Together these used 67 vCPU-hours."]}}